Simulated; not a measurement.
{"formula": "Mg2PtO4", "space_group": "Imma", "property": "electric field gradients and quadrupole couplings", "method": {"name": "r²SCAN", "program": "dft", "known_error": "In our tests on 74 crystals, 83 quadrupole couplings of various elements lay typically 10% from the measured ones, and within 25% four times in five, though small ones can be far off."}, "notes": ["The gradients are for atoms at rest. Vzz is the tensor's principal value of largest size. A coupling is the size of eQVzz/h, for the isotope's tabulated quadrupole moment Q (Stone, IAEA, INDC(NDS)-0833, 2021). A site's number counts its element's sites in the structure's order.", "Spin–orbit coupling is left out, which can move the gradients at and beside Pt. In our tests it moved some heavy elements' by next to nothing, and Bi's in Bi₂Se₃ by over half.", "The remaining notes are on the crystal's structure and ground state.", "In our tests on compounds of Rh, Ir, Pd, Pt or Au with oxygen or a halogen, the gap in r²SCAN was typically 30 to 50% narrower than HSE06's, which may itself be too wide."], "caution": "The crystal's structure or ground state is in some doubt; see the notes after the results.", "values": {"sites": {"Mg1": {"Vzz_1e21_V_per_m2": 1.68, "asymmetry": 0.15, "Vzz_axis": "at 86° to its shortest bond (to O)", "isotope": "25Mg", "quadrupole_coupling_size_MHz": 8.1, "highest_NQR_line_MHz": 2.42}, "Mg2": {"Vzz_1e21_V_per_m2": -1.48, "asymmetry": 0.36, "Vzz_axis": "along b", "isotope": "25Mg", "quadrupole_coupling_size_MHz": 7.11, "highest_NQR_line_MHz": 2.08}, "Pt": {"Vzz_1e21_V_per_m2": null}, "O1": {"Vzz_1e21_V_per_m2": 12.6, "asymmetry": 0.16, "isotope": "17O", "quadrupole_coupling_size_MHz": 7.78, "highest_NQR_line_MHz": 2.32}, "O2": {"Vzz_1e21_V_per_m2": -12.4, "asymmetry": 0.4, "isotope": "17O", "quadrupole_coupling_size_MHz": 7.65, "highest_NQR_line_MHz": 2.23}}}, "structure": {"cell": {"a": 5.935, "b": 6.128, "c": 8.518}, "sites": [["Mg", "4c", 0.25, 0.25, 0.25], ["Mg", "4e", 0, 0.25, 0.6426], ["Pt", "4a", 0, 0, 0], ["O", "8h", 0, 0.0203, 0.238], ["O", "8i", 0.2254, 0.25, 0.0021]], "relaxed_in": "r²SCAN", "starting_structure": "a calculated one from the Materials Project"}, "ground_state": {"method": "r²SCAN", "program": "dft", "energy_above_hull_meV_per_atom": 11, "magnetic_order": "none"}, "notes_on_the_results": {"notes": ["In 10²¹ V/m², Vzz comes out as −20.8 (asymmetry 0.22) at Pt. That isn't given as a value, since it's what is left of large parts that cancel, on which our codes have disagreed.", "The remaining notes are on the crystal's structure and ground state.", "The crystal lies 11 meV per atom above another structure of this formula, one built by analogy with a form of Mg₂TiO₄, in space group C2."]}, "run_times": {"this_property": ["r²SCAN single point with electric field gradients (14 atoms, 288 k-points): 12 s on 4 vCPUs (AMD EPYC)."]}}